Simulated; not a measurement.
{"formula": "SrNp2N4", "space_group": "Cmcm", "property": "magnetic ground state among collinear orders", "method": {"name": "r²SCAN", "program": "dft", "known_error": "On compounds of Ce, Yb and the actinides in our tests, it told rightly whether a magnet has a net moment or is an antiferromagnet in 29 of 41, and gave moments to 30 of 43 that have no magnetic order."}, "notes": ["The moments are spins alone, and a site's is that within a sphere whose radius is about 0.4 of its atom's shortest bond.", "A label such as N3 counts that element's sites, in the structure's order.", "The values with spin–orbit coupling rest on a further run, with no atom moved and the spins started along c. All the others leave it out. A small change in an actinide's spin doesn't show that the coupling matters little.", "A partly filled 5f shell has several states in r²SCAN, and a calculation can end in one that is up to 0.1 eV per atom above the lowest, with another gap and another ranking of the magnetic orders.", "The moments on neptunium are the spins alone, without the orbital moment, which opposes the spin and is usually as large or larger. The real moments on neptunium, and their order, may be quite different, or they may vanish.", "The fillings of the 5f orbitals in these states weren't compared, so some of the difference between them may not be a coupling of the spins.", "r²SCAN puts the filled 5f levels of neptunium too high and the empty ones too low, so the real gap may be much wider than r²SCAN's.", "The ground state's two gaps alone don't show whether spin–orbit coupling has inverted the bands.", "With spin–orbit coupling a gap in r²SCAN is usually too narrow, unless the bands are inverted, so it needn't be nearer the real one than the gap without."], "caution": "Some of these results are doubtful; see the notes after them.", "values": {"magnetic_order": "antiferromagnetic", "kind_of_order_is_decided_in_this_method": true, "net_moment_μB_per_formula_unit": 0.0, "site_moments_μB": {"Np": [1.82, -1.82], "N3": [0.15, -0.15]}, "with_spin_orbit": {"sizes_of_spin_moments_μB": {"Np": 1.67}}, "without_it_on_the_same_k_points": {"sizes_of_spin_moments_μB": {"Np": 1.82}}, "list_of_orders": [{"order": "the ground state's order (spins opposed in all of the Np–Np pairs at 3.43 Å, none at 3.49 Å, all at 3.89 Å and all at 4.90 Å)", "energy_meV_per_magnetic_atom": -56}, {"order": "spins opposed in none of the Np–Np pairs at 3.43 Å, all at 3.49 Å, all at 3.89 Å and none at 4.90 Å", "energy_meV_per_magnetic_atom": -52}, {"order": "spins opposed in all of the Np–Np pairs at 3.43 Å, all at 3.49 Å, all at 3.89 Å and all at 4.90 Å", "energy_meV_per_magnetic_atom": -46}, {"order": "spins opposed in none of the Np–Np pairs at 3.43 Å, half at 3.49 Å, all at 3.89 Å and all at 4.90 Å", "energy_meV_per_magnetic_atom": -43}, {"order": "parallel spins", "energy_meV_per_magnetic_atom": 0}]}, "structure": {"cell": {"a": 3.51, "b": 11.569, "c": 10.614}, "sites": [["Sr", "4c", 0, 0.1009, 0.25], ["Np", "8f", 0, 0.3652, 0.0674], ["N", "4a", 0, 0, 0], ["N", "4c", 0, 0.4346, 0.25], ["N", "8f", 0, 0.2742, 0.5957]], "relaxed_in": "r²SCAN", "starting_structure": "a calculated one from the Open Quantum Materials Database"}, "ground_state": {"method": "r²SCAN", "program": "dft", "energy_above_hull_meV_per_atom": 0}, "notes_on_the_results": {"notes": ["By their coarse meshes of k-points, the list's energies can be several meV off.", "Spins are opposed in all of the Np–Np pairs at 3.43 Å and in none at 3.50 Å. The pairs that N bridges at over 140° are Np–N–Np at 4.91 Å (180°), all opposed.", "This is the lowest state found from 14 collinear starts. The list's distances and energies, per Np, are from rougher runs with fewer k-points, on the structure relaxed from parallel spins. With the two compared states relaxed and with the full k-points, this state lies 59 meV per Np below parallel spins. The list leaves out further states, from −38 up. In the list, the state at 0 is a metal."]}}